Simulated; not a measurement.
{"formula": "BAs", "crystal": "BAs", "space_group": "F-43m", "property": "how much a point defect lowers the lattice thermal conductivity", "of": {"defect": "Co on B's site", "site": "4a (0, 0, 0)", "charge": -1, "unpaired_electrons": 3, "guest's_distance_from_that_site_in_r²SCAN_Å": 0.0, "masses_amu": {"Co": 58.9, "B": 10.8}, "1e20_per_cm3_as_percent_of_the_atoms": 0.14}, "series": ["Defects on B's site in BAs, at a charge of −1, as scatterers of heat", "Co on B's site in BAs, at each charge, as a scatterer of heat", "Co on B's site in different crystals, at a charge of −1, as a scatterer of heat"], "method": {"programs": "VASP 6.6.1 for the forces, phono3py 4.13 for three-phonon scattering and the Boltzmann equation, FourPhonon 1.3 for four-phonon scattering, and our own scripts for the sum over the three lowest branches, isotope scattering (by Tamura's formula), relaxations, force constants and T-matrix", "steps": ["The defect's spin and starting structure were taken from a separate search of ours in VASP, among several structures. By that search's energies in r²SCAN, set against HSE06's band edges, this is its stable charge for Fermi levels from 0.84 to 1.83 eV above the valence-band top, in a gap of 1.83 eV.", "It was relaxed in r²SCAN in supercells of 64 and 216 sites, and from r²SCAN's structure in HSE06 and in PBEsol in 64, each at that method's own lattice constants, in a uniform background charge, with its spin held. Since one k-point can distort a defect in the small supercell, r²SCAN relaxed it there with 4 symmetric ones, and the force that one alone then leaves was taken out of the other two methods' relaxations. Its distances and stretching constants are given for the large supercell in r²SCAN, and for the small one in the other two. ", "In each of those, force constants were calculated for the guest and its first neighbours, and for any far-moved or spin-bearing atoms and their neighbours, by moves of ±0.02 Å, with symmetry used for equivalent atoms. In r²SCAN's small supercell that was done for the nearest 17 atoms, out to about the second neighbours, and every method takes the outer ones' part from there. HSE06 and PBEsol take the change from the small supercell to the large one from r²SCAN. Further out, to about 9 Å, the change in the force constants comes from the defect's strain and the pure crystal's third-order constants.", "Each phonon's rate of scattering is the T-matrix's, which holds to all orders for one defect in an endless crystal (after Mingo and others, 2010). It's averaged over the defect's orientations, multiplied by the concentration, and added to the phonon's other rates. A rate that is given for a frequency is a weighted mean over the phonons within about 12% of it, each scaled to it as the fourth power (or within about 20% and as the square, for the pure crystal's). So near a sharp resonance it can be far from the rate at that very frequency. Mass and bonds interfere, so their separate parts don't add up to the whole. A resonance here is a frequency at which one scattering channel's phase shift rises through an odd multiple of π/2, where that channel scatters as strongly as it can. It may be sharp or very broad, and is counted only if the shift goes on by at least 0.1π before it falls back. The shifts are found with the crystal's spectrum smoothed over about 0.2% of its highest frequency, so a resonance that needs a sharper feature of that spectrum, such as a flat band's edge, isn't counted. In 200 tests on coarser grids of frequencies and wavevectors, 96% gave the same result within 3%. In the others the lowest resonance moved by up to 60%, or was found on only one grid.", "The pure crystal was relaxed in each method, at 0 K and with no thermal expansion. HSE06's was relaxed in r²SCAN with the hybrid's change in the forces and stress added, as found in a supercell of 64 atoms.", "Its harmonic force constants come from moving each atom by ±0.02 Å, in r²SCAN in a supercell of 216 atoms. HSE06's and PBEsol's are those, plus the method's own difference from r²SCAN in 64 atoms. Each supercell has one k-point, away from Γ, and a cutoff of 420 eV. The dipoles' long-range part has VASP's Born charges in PBEsol, and the electronic permittivity in r²SCAN from our DFT code.", "Its third- and fourth-order constants were fitted to the forces in small, randomly shaken supercells, in r²SCAN and in PBEsol. HSE06 has no fit of its own. It takes r²SCAN's, with the third order multiplied by 1.04, the ratio of the two methods' cubic forces in one shaken supercell.", "The conductivity is the lattice's alone, with three-phonon, four-phonon and natural isotope scattering, and is a mean over directions unless one is named. Relaxation times were summed over a mesh of 29,791 wavevectors, except in the three lowest branches, which our own script summed over 6,000 distinct ones that crowd towards Γ. There the three- and four-phonon rates are interpolated, with the three-phonon ones near Γ calculated on meshes two and four times as fine. For longer waves than were calculated, both are taken to fall as the square of the frequency. What the full solution of the Boltzmann equation adds to the relaxation times' result was taken from a mesh of 9,261 wavevectors, and the tunnelling between branches was added."], "known_error": "This method missed our pass mark against measurements at 300 K. For 11 impurities that give few free carriers, r²SCAN's added thermal resistivity is typically off by a factor of 1.6, either way, where the mark was 1.5. The worst three are off by 2.5 to 3, and the conductivity itself typically by 22%. Of 21 pairs of their samples that differ clearly, 15 are in the right order. A twelfth impurity gave no result. It's much worse for dopants that give free carriers. For five in Si, 3C-SiC and GaN, the measured added resistivity is typically four times r²SCAN's, and can be far more, probably because the carriers' own scattering is left out. So these values aren't those of a crystal with that many free carriers. The change in the force constants is cut off beyond the nearest atoms, in every method alike. Against r²SCAN's own forces for a frozen sound wave, on ten dopants, that put the bonds' part of the scattering off by about 10% in the middle of the acoustic band, and by a typical factor of 1.5 (2.7 at worst) at the lowest frequencies tested, either way. Against published calculations of 12 defects, r²SCAN's added resistivity is within 40% for nine. For three shallow dopants it's about two to four times smaller than theirs, which we haven't explained."}, "results": {"r²SCAN": {"mean_conductivity_at_300_K_without_free_carriers_W_per_m_K": {"pure": 1450, "1e17 per cm³": 1410, "1e18 per cm³": 1180, "1e19 per cm³": 549, "1e20 per cm³": 155, "1e21 per cm³": 51.2}, "defects_per_cm3_that_lower_it_by": {"a tenth": 4.8e+17, "half": 5.5e+18}, "with_1e20_defects_per_cm3": {"fall_at_300_K_percent": 89, "added_thermal_resistivity_at_300_K_m_K_per_kW": 5.8, "conductivity_at_300_K_with_part_of_the_scattering_W_per_m_K": {"the change of mass alone": 293, "the change of the bonds alone": 200}, "other_conductivities_W_per_m_K": {"at 200 K": {"pure": 2620, "with_defects": 207}, "at 400 K": {"pure": 882, "with_defects": 130}, "at 600 K": {"pure": 435, "with_defects": 102}, "with boundaries that limit free paths to 20 nm, at 300 K": {"pure": 24.7, "with_defects": 18.4}, "with boundaries that limit free paths to 100 nm, at 300 K": {"pure": 111, "with_defects": 49.1}, "with boundaries that limit free paths to 1000 nm, at 300 K": {"pure": 617, "with_defects": 97.6}}, "below_which_half_of_the_heat_is_carried_by_relaxation_times_at_300_K": {"frequency_THz": {"pure": 5.7}, "free_path_nm": {"pure": 870}}, "mean_scattering_rates_of_phonons_at_300_K_per_ns": {"1.5 THz": {"by_the_defects": 0.32, "by_their_mass_alone": 0.1, "by_their_bonds_alone": 0.2, "in_the_pure_crystal": 3.8}, "2 THz": {"by_the_defects": 1.2, "by_their_mass_alone": 0.37, "by_their_bonds_alone": 0.67, "in_the_pure_crystal": 7.9}, "3 THz": {"by_the_defects": 15, "by_their_mass_alone": 2.9, "by_their_bonds_alone": 4.5, "in_the_pure_crystal": 8.1}, "4 THz": {"by_the_defects": 150, "by_their_mass_alone": 20, "by_their_bonds_alone": 43, "in_the_pure_crystal": 4.7}, "6 THz": {"by_the_defects": 62, "by_their_mass_alone": 18, "by_their_bonds_alone": 57, "in_the_pure_crystal": 3.8}, "8 THz": {"by_the_defects": 35, "by_their_mass_alone": 8.6, "by_their_bonds_alone": 30, "in_the_pure_crystal": 9.2}}}, "lowest_resonance": {"frequency_THz": 3.9}, "the_guest's_neighbours": [{"to": "4 As", "distance_Å": 2.22, "stretching_constant_eV_per_Å2": 11.5}], "B's_neighbours_in_the_pure_crystal": [{"to": "4 As", "distance_Å": 2.07, "stretching_constant_eV_per_Å2": 8.2}], "principal_stiffnesses_against_moving_that_atom_alone_eV_per_Å2": {"Co": [18.4, 18.4, 18.4], "B in the pure crystal": [16.8, 16.8, 16.8]}}, "HSE06": {"mean_conductivity_at_300_K_without_free_carriers_W_per_m_K": {"pure": 1620, "1e17 per cm³": 1570, "1e18 per cm³": 1280, "1e19 per cm³": 551, "1e20 per cm³": 150, "1e21 per cm³": 49.2}, "defects_per_cm3_that_lower_it_by": {"a tenth": 4e+17, "half": 4.5e+18}, "with_1e20_defects_per_cm3": {"fall_at_300_K_percent": 91, "added_thermal_resistivity_at_300_K_m_K_per_kW": 6.0, "conductivity_at_300_K_with_part_of_the_scattering_W_per_m_K": {"the change of mass alone": 314, "the change of the bonds alone": 184}, "other_conductivities_W_per_m_K": {"at 200 K": {"pure": 2810, "with_defects": 203}, "at 400 K": {"pure": 1010, "with_defects": 126}, "at 600 K": {"pure": 505, "with_defects": 101}, "with boundaries that limit free paths to 20 nm, at 300 K": {"pure": 25.3, "with_defects": 18.4}, "with boundaries that limit free paths to 100 nm, at 300 K": {"pure": 114, "with_defects": 47.4}, "with boundaries that limit free paths to 1000 nm, at 300 K": {"pure": 657, "with_defects": 92.0}}, "below_which_half_of_the_heat_is_carried_by_relaxation_times_at_300_K": {"frequency_THz": {"pure": 5.8}, "free_path_nm": {"pure": 960}}, "mean_scattering_rates_of_phonons_at_300_K_per_ns": {"1.5 THz": {"by_the_defects": 0.38, "by_their_mass_alone": 0.098, "by_their_bonds_alone": 0.26, "in_the_pure_crystal": 3.2}, "2 THz": {"by_the_defects": 1.4, "by_their_mass_alone": 0.35, "by_their_bonds_alone": 0.89, "in_the_pure_crystal": 6.8}, "3 THz": {"by_the_defects": 18, "by_their_mass_alone": 2.7, "by_their_bonds_alone": 6.3, "in_the_pure_crystal": 7.6}, "4 THz": {"by_the_defects": 160, "by_their_mass_alone": 19, "by_their_bonds_alone": 56, "in_the_pure_crystal": 4.7}, "6 THz": {"by_the_defects": 71, "by_their_mass_alone": 19, "by_their_bonds_alone": 66, "in_the_pure_crystal": 3.5}, "8 THz": {"by_the_defects": 43, "by_their_mass_alone": 8.5, "by_their_bonds_alone": 38, "in_the_pure_crystal": 8.4}}}, "lowest_resonance": {"frequency_THz": 3.8}, "the_guest's_neighbours": [{"to": "4 As", "distance_Å": 2.23, "stretching_constant_eV_per_Å2": 12.1}], "B's_neighbours_in_the_pure_crystal": [{"to": "4 As", "distance_Å": 2.06, "stretching_constant_eV_per_Å2": 8.9}], "principal_stiffnesses_against_moving_that_atom_alone_eV_per_Å2": {"Co": [18.1, 18.1, 18.1], "B in the pure crystal": [17.8, 17.8, 17.8]}}, "PBEsol": {"mean_conductivity_at_300_K_without_free_carriers_W_per_m_K": {"pure": 1250, "1e17 per cm³": 1230, "1e18 per cm³": 1060, "1e19 per cm³": 527, "1e20 per cm³": 155, "1e21 per cm³": 51.1}, "defects_per_cm3_that_lower_it_by": {"a tenth": 6.1e+17, "half": 6.8e+18}, "with_1e20_defects_per_cm3": {"fall_at_300_K_percent": 88, "added_thermal_resistivity_at_300_K_m_K_per_kW": 5.6, "conductivity_at_300_K_with_part_of_the_scattering_W_per_m_K": {"the change of mass alone": 294, "the change of the bonds alone": 195}, "other_conductivities_W_per_m_K": {"at 200 K": {"pure": 2250, "with_defects": 209}, "at 400 K": {"pure": 770, "with_defects": 129}, "at 600 K": {"pure": 382, "with_defects": 100}, "with boundaries that limit free paths to 20 nm, at 300 K": {"pure": 24.3, "with_defects": 18.2}, "with boundaries that limit free paths to 100 nm, at 300 K": {"pure": 108, "with_defects": 48.5}, "with boundaries that limit free paths to 1000 nm, at 300 K": {"pure": 569, "with_defects": 96.6}}, "below_which_half_of_the_heat_is_carried_by_relaxation_times_at_300_K": {"frequency_THz": {"pure": 5.4}, "free_path_nm": {"pure": 840}}, "mean_scattering_rates_of_phonons_at_300_K_per_ns": {"1.5 THz": {"by_the_defects": 0.39, "by_their_mass_alone": 0.11, "by_their_bonds_alone": 0.23, "in_the_pure_crystal": 3.5}, "2 THz": {"by_the_defects": 1.5, "by_their_mass_alone": 0.42, "by_their_bonds_alone": 0.78, "in_the_pure_crystal": 7.3}, "3 THz": {"by_the_defects": 38, "by_their_mass_alone": 3.6, "by_their_bonds_alone": 6.1, "in_the_pure_crystal": 6.9}, "4 THz": {"by_the_defects": 110, "by_their_mass_alone": 25, "by_their_bonds_alone": 85, "in_the_pure_crystal": 4.9}, "6 THz": {"by_the_defects": 52, "by_their_mass_alone": 14, "by_their_bonds_alone": 47, "in_the_pure_crystal": 4.0}, "8 THz": {"by_the_defects": 30, "by_their_mass_alone": 6.4, "by_their_bonds_alone": 27, "in_the_pure_crystal": 11}}}, "lowest_resonance": {"frequency_THz": 3.5}, "the_guest's_neighbours": [{"to": "4 As", "distance_Å": 2.2, "stretching_constant_eV_per_Å2": 12.1}], "B's_neighbours_in_the_pure_crystal": [{"to": "4 As", "distance_Å": 2.07, "stretching_constant_eV_per_Å2": 8.4}], "principal_stiffnesses_against_moving_that_atom_alone_eV_per_Å2": {"Co": [18.3, 18.3, 18.6], "B in the pure crystal": [16.6, 16.6, 16.6]}}}, "agreement": "At 300 K, 1e20 of these defects per cm³ lower the mean conductivity by 89% in r²SCAN, 91% in HSE06 and 88% in PBEsol. So the methods agree closely on the added resistivity, whose largest value is 1.07 times the smallest. Beside that of the B that it replaces, the guest's mean stiffness is 9% higher in r²SCAN, 2% higher in HSE06 and 11% higher in PBEsol. In every method the change of the bonds alone scatters more than that of mass. The lowest resonance is at 3.9 THz in r²SCAN, 3.8 THz in HSE06 and 3.5 THz in PBEsol.", "structure": {"host": {"cell_in_Å": {"r²SCAN": {"a": 4.787}, "HSE06": {"a": 4.768}, "PBEsol": {"a": 4.778}}, "sites_in_r²SCAN": [["B", "4a", 0.0, 0.0, 0.0], ["As", "4c", 0.25, 0.25, 0.25]], "starting_structure": "a measured one from the Crystallography Open Database"}, "the_guest's_place_in_r²SCAN_as_fractions_of_the_cell": [0.001, 0.0, 0.0], "nearby_atoms_in_r²SCAN_in_Å_from_the_guest_with_x_along_a_and_y_in_the_plane_of_a_and_b": [["Co", 0.0, 0.0, 0.0], ["As", 1.28, 1.28, 1.29], ["As", -1.28, -1.28, 1.28], ["As", -1.29, 1.28, -1.28], ["As", 1.28, -1.29, -1.28], ["B", 2.42, 2.42, 0.02], ["B", -2.43, -2.43, 0.02], ["B", -2.43, 0.01, -2.42], ["B", -0.02, 2.42, -2.42], ["B", 2.42, 0.01, 2.43], ["B", -0.02, -2.43, 2.43], ["B", 2.42, -2.43, -0.01], ["B", 0.01, -2.43, -2.42], ["B", 2.42, -0.02, -2.42], ["B", -2.43, 2.42, -0.01], ["B", -2.43, -0.02, 2.43], ["B", 0.01, 2.42, 2.43]]}, "notes": {"on all the methods": ["These values are for this defect alone, spread at random, with no clusters or precipitates. The higher concentrations may be far more than the crystal can dissolve.", "A charged defect comes with free carriers or with other defects that balance its charge, and their own scattering is left out, as is any heat that carriers conduct. For a shallow dopant, the free carriers can scatter more than the dopant does.", "Scattering by the defect's spin, or by its hopping between equivalent distortions, is left out.", "In r²SCAN the defect has less symmetry in the small supercell than in the large one. So where HSE06 and PBEsol split neighbours or stiffnesses that are alike in r²SCAN, that's probably their small supercell's doing.", "Spin–orbit coupling is left out.", "In r²SCAN, the added resistivity at 1e20 per cm³ changes by 3.8% without the finest mesh of wavevectors, by relaxation times, and by 2.1% if the second neighbours' own force constants come from the strain alone.", "In the small supercell, one k-point leaves a force of up to 0.11 eV/Å in r²SCAN on the structure that was relaxed with several. So the defect feels its periodic images strongly there, and the other methods' differences from r²SCAN are less sure.", "The pure crystal's own force constants and scattering rates were calculated once beforehand, in 80 core-hours, which the runs below leave out.", "VASP prints its BRMIX warning once in a charged cell's first, rough run, since that starts from neutral atoms' density. That one is harmless."]}, "run_times": ["r²SCAN relaxation in VASP, 2 runs (64 to 216 atoms): 318 to 787 s each on 32 vCPUs (AMD EPYC).", "r²SCAN relaxation in VASP (64 atoms): 74 s on 16 vCPUs (AMD EPYC).", "r²SCAN force constants in VASP (64 atoms): 1,815 s on 16 vCPUs (AMD EPYC).", "the change in the force constants, and the supercell's stability, 4 runs: 1 to 3 s each on 4 vCPUs (AMD EPYC, Intel Xeon).", "r²SCAN force constants in VASP, 2 runs (216 atoms): 1,390 to 2,885 s each on 32 vCPUs (Intel Xeon).", "the T-matrix, and the Boltzmann equation in phono3py, 3 runs: 426 to 514 s each on 16 vCPUs (AMD EPYC, Intel Xeon).", "the scattering's phase shifts, for any resonances, 3 runs: 111 to 184 s each on 16 vCPUs (AMD EPYC, Intel Xeon).", "HSE06 relaxation in VASP (64 atoms): 456 s on 16 vCPUs (Intel Xeon).", "HSE06 single point, with the orbitals' phases, in VASP (64 atoms): 332 s on 16 vCPUs (Intel Xeon).", "HSE06 force constants in VASP, 2 runs (64 atoms): 1,984 to 2,491 s each on 16 vCPUs (Intel Xeon).", "PBEsol relaxation in VASP (64 atoms): 88 s on 16 vCPUs (AMD EPYC).", "PBEsol force constants in VASP (64 atoms): 307 s on 16 vCPUs (AMD EPYC)."]}